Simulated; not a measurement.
{"series": "Loss of H from SiHₙCl₄₋ₙ as a radical, in the gas", "what_changes": "the number of H ligands, n", "about": "These values are gathered from the members' own records, and the series may have further members that aren't given here. A pair of members is compared in the methods that have both. The methods disagree on it if two put it in opposite orders, each by more than any stated margin, and it's otherwise too close to tell if one is within that margin. Signs are counted likewise. A percentage is null where the mean size is within the margin. Agreement between methods doesn't show that they're right.", "quantities": [{"quantity": "the reaction's enthalpy at 298 K, in kJ/mol", "methods_and_checks": ["Single points, in Gaussian bases, on PBE0-D3(BJ) structures, with shared vibrational and spin–orbit terms. CCSD(T) is in a triple-zeta basis, with MP2's correction to quadruple zeta. A member may never have been made. The check that follows covers only the members that are marked as within it. On 36 measured main-group bond enthalpies (nearly all to H, halogens or alkyls, and none of them to Ga or In), ωB97M-V is off by a mean of 10 kJ/mol (3.1%), and passes the marks that were set beforehand."], "members": [{"member": "SiHCl3", "note": "It's within the check.", "ωB97M-V": 387.9, "PBE0-D3(BJ)": 363.9, "r²SCAN-D4": 363.4, "ωB97M(2)": 388.3, "CCSD(T)": 388.1}, {"member": "SiH2Cl2", "note": "It's within the check.", "ωB97M-V": 385.5, "PBE0-D3(BJ)": 362.4, "r²SCAN-D4": 362.7, "ωB97M(2)": 386.2, "CCSD(T)": 385.7}, {"member": "SiH3Cl", "note": "It's within the check.", "ωB97M-V": 386.1, "PBE0-D3(BJ)": 363.7, "r²SCAN-D4": 364.6, "ωB97M(2)": 386.3, "CCSD(T)": 384.9}, {"member": "SiH4", "note": "It's within the check.", "ωB97M-V": 386.8, "PBE0-D3(BJ)": 365.3, "r²SCAN-D4": 366.0, "ωB97M(2)": 386.2, "CCSD(T)": 383.6}], "agreement": {"margin": 4.0, "all methods": {"on_each_member's_sign": {"agree": 4, "disagree": 0}, "on_each_pair's_order": {"agree": 0, "disagree": 0, "too_close_to_tell": 6}}, "PBE0-D3(BJ) against ωB97M-V": {"on_each_member's_sign": {"agree": 4, "disagree": 0}, "on_each_pair's_order": {"agree": 0, "disagree": 0, "too_close_to_tell": 6}, "mean_difference": -22.8, "mean_absolute_difference_as_percent_of_the_mean_size": 5.9, "mean_absolute_difference_in_changes_between_members_as_percent_of_their_mean_size": null}, "r²SCAN-D4 against ωB97M-V": {"on_each_member's_sign": {"agree": 4, "disagree": 0}, "on_each_pair's_order": {"agree": 0, "disagree": 0, "too_close_to_tell": 6}, "mean_difference": -22.4, "mean_absolute_difference_as_percent_of_the_mean_size": 5.8, "mean_absolute_difference_in_changes_between_members_as_percent_of_their_mean_size": null}, "ωB97M(2) against ωB97M-V": {"on_each_member's_sign": {"agree": 4, "disagree": 0}, "on_each_pair's_order": {"agree": 0, "disagree": 0, "too_close_to_tell": 6}, "mean_difference": 0.175, "mean_absolute_difference_as_percent_of_the_mean_size": 0.1, "mean_absolute_difference_in_changes_between_members_as_percent_of_their_mean_size": null}, "CCSD(T) against ωB97M-V": {"on_each_member's_sign": {"agree": 4, "disagree": 0}, "on_each_pair's_order": {"agree": 0, "disagree": 0, "too_close_to_tell": 6}, "mean_difference": -1.0, "mean_absolute_difference_as_percent_of_the_mean_size": 0.3, "mean_absolute_difference_in_changes_between_members_as_percent_of_their_mean_size": null}}}, {"quantity": "the length of the bond that breaks, in Å", "methods_and_checks": ["Relaxed in PBE0-D3(BJ), in the DFT code. On 33 measured gas-phase bond lengths, PBE0-D3(BJ) is off by a mean of 0.009 Å (0.5%), and passes the marks that were set beforehand."], "members": [{"member": "SiHCl3", "PBE0-D3(BJ)": 1.468}, {"member": "SiH2Cl2", "PBE0-D3(BJ)": 1.474}, {"member": "SiH3Cl", "PBE0-D3(BJ)": 1.48}, {"member": "SiH4", "PBE0-D3(BJ)": 1.484}]}]}